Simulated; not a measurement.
{"formula": "NH4CdPO4·H2O", "space_group": "Pnma", "property": "infrared spectrum", "method": {"name": "r²SCAN+rVV10, from the harmonic vibrations at Γ and the Born charges, with the response to a field in r²SCAN", "program": "dft", "known_error": "In our tests of r²SCAN on 200 measured infrared and Raman lines of 41 crystals, half of the frequencies were within 1.6% and nine in ten within 7%, soft ones worst, but no intensity was compared with a measurement."}, "notes": ["By symmetry, the optical modes are 25Ag + 17B1g + 25B2g + 17B3g, seen in Raman spectra alone; 24B1u + 16B2u + 24B3u, seen in infrared spectra alone; and 17Au, seen in neither.", "Only a few kinds of bond are examined in naming a mode's motion, so it may also stretch others.", "The lines are at their harmonic, transverse frequencies, and a negative one is imaginary. Stability away from Γ wasn't calculated. Intensities are areas, averaged over directions and for a mole of the formula as it's written. A relative one has the largest as 100, and is null where symmetry forbids the line. Brackets give the direction of the field that is absorbed. Only the main shares of the kinetic energy are given.", "Harmonic stretches of bonds to H lie several per cent above the real ones.", "The remaining notes are on the crystal's structure and ground state.", "The gap in r²SCAN+rVV10 is typically 20 to 30% too narrow, by our tests."], "structure": {"cell": {"a": 17.821, "b": 5.782, "c": 4.915}, "sites": [["N", "4c", 0.0131, 0.25, 0.247], ["H", "4c", 0.4816, 0.25, 0.0735], ["H", "4c", 0.4791, 0.25, 0.4261], ["H", "8d", 0.0456, 0.1034, 0.2451], ["H", "8d", 0.1479, 0.1161, 0.8212], ["Cd", "4c", 0.235, 0.25, 0.3682], ["P", "4c", 0.3547, 0.25, 0.79], ["O", "4c", 0.1412, 0.25, 0.7015], ["O", "4c", 0.335, 0.25, 0.0905], ["O", "4c", 0.4404, 0.25, 0.7521], ["O", "8d", 0.1796, 0.5356, 0.141]], "relaxed_in": "r²SCAN+rVV10", "starting_structure": "a calculated one from the Materials Project"}, "values": {"infrared_active_lines": 64, "strongest_line_cm-1": null, "as_calculated_for_the_unstable_structure": {"strongest_line_cm-1": 2941, "its_intensity_km_per_mol": 2310, "total_intensity_km_per_mol": 12196, "highest_polar_longitudinal_frequency_cm-1": 3534, "lines": [{"frequency_cm-1": -137, "symmetry": "B2u (∥ b)", "relative_intensity": 5, "raman_active": false, "kinetic_energy": "H 38%, O 35%, N 25%"}, {"frequency_cm-1": -132, "symmetry": "Au", "relative_intensity": null, "raman_active": false, "kinetic_energy": "H 39%, O 31%, N 28%"}, {"frequency_cm-1": -112, "symmetry": "B3g", "relative_intensity": null, "raman_active": true, "kinetic_energy": "H 48%, N 27%, O 24%"}, {"frequency_cm-1": -108, "symmetry": "B1g", "relative_intensity": null, "raman_active": true, "kinetic_energy": "H 49%, N 29%, O 21%"}, {"frequency_cm-1": 29, "symmetry": "B3g", "relative_intensity": null, "raman_active": true, "kinetic_energy": "Cd 54%, O 33%"}, {"frequency_cm-1": 32, "symmetry": "Ag", "relative_intensity": null, "raman_active": true, "kinetic_energy": "Cd 53%, O 32%"}, {"frequency_cm-1": 60, "symmetry": "B2g", "relative_intensity": null, "raman_active": true, "kinetic_energy": "Cd 55%, O 31%"}, {"frequency_cm-1": 65, "symmetry": "Au", "relative_intensity": null, "raman_active": false, "kinetic_energy": "Cd 35%, O 29%, N 22%"}, {"frequency_cm-1": 81, "symmetry": "B3u (∥ a)", "relative_intensity": 0, "raman_active": false, "kinetic_energy": "Cd 38%, O 27%, N 21%"}, {"frequency_cm-1": 85, "symmetry": "Ag", "relative_intensity": null, "raman_active": true, "kinetic_energy": "Cd 69%, O 25%"}, {"frequency_cm-1": 85, "symmetry": "B1u (∥ c)", "relative_intensity": 1, "raman_active": false, "kinetic_energy": "Cd 62%, O 30%"}, {"frequency_cm-1": 88, "symmetry": "B1g", "relative_intensity": null, "raman_active": true, "kinetic_energy": "Cd 67%, O 21%"}, {"frequency_cm-1": 90, "symmetry": "B2u (∥ b)", "relative_intensity": 0, "raman_active": false, "kinetic_energy": "O 49%, N 32%"}, {"frequency_cm-1": 91, "symmetry": "B2g", "relative_intensity": null, "raman_active": true, "kinetic_energy": "Cd 67%, O 22%"}, {"frequency_cm-1": 96, "symmetry": "Au", "relative_intensity": null, "raman_active": false, "kinetic_energy": "O 81%, P 15%"}, {"frequency_cm-1": 97, "symmetry": "B1g", "relative_intensity": null, "raman_active": true, "kinetic_energy": "O 79%, P 17%"}, {"frequency_cm-1": 102, "symmetry": "B2u (∥ b)", "relative_intensity": 4, "raman_active": false, "kinetic_energy": "O 59%, Cd 33%"}, {"frequency_cm-1": 102, "symmetry": "B3g", "relative_intensity": null, "raman_active": true, "kinetic_energy": "O 59%, Cd 33%"}, {"frequency_cm-1": 107, "symmetry": "B3u (∥ a)", "relative_intensity": 0, "raman_active": false, "kinetic_energy": "O 42%, Cd 33%"}, {"frequency_cm-1": 111, "symmetry": "B1u (∥ c)", "relative_intensity": 0, "raman_active": false, "kinetic_energy": "N 37%, O 31%, Cd 20%"}, {"frequency_cm-1": 122, "symmetry": "B2g", "relative_intensity": null, "raman_active": true, "kinetic_energy": "O 64%, P 22%", "motion": "shifts PO₄ groups"}, {"frequency_cm-1": 129, "symmetry": "B3g", "relative_intensity": null, "raman_active": true, "kinetic_energy": "O 69%, N 19%", "motion": "turns PO₄ groups"}, {"frequency_cm-1": 129, "symmetry": "Au", "relative_intensity": null, "raman_active": false, "kinetic_energy": "Cd 48%, O 35%"}, {"frequency_cm-1": 134, "symmetry": "Ag", "relative_intensity": null, "raman_active": true, "kinetic_energy": "O 49%, N 32%"}, {"frequency_cm-1": 150, "symmetry": "B3u (∥ a)", "relative_intensity": 0, "raman_active": false, "kinetic_energy": "O 49%, N 20%"}, {"frequency_cm-1": 152, "symmetry": "B1g", "relative_intensity": null, "raman_active": true, "kinetic_energy": "O 66%, Cd 16%", "motion": "turns PO₄ groups"}, {"frequency_cm-1": 160, "symmetry": "B2g", "relative_intensity": null, "raman_active": true, "kinetic_energy": "O 46%, N 28%"}, {"frequency_cm-1": 161, "symmetry": "B1u (∥ c)", "relative_intensity": 0, "raman_active": false, "kinetic_energy": "O 80%", "motion": "shifts H₂O groups"}, {"frequency_cm-1": 162, "symmetry": "Ag", "relative_intensity": null, "raman_active": true, "kinetic_energy": "O 76%", "motion": "shifts H₂O groups"}, {"frequency_cm-1": 176, "symmetry": "B3u (∥ a)", "relative_intensity": 1, "raman_active": false, "kinetic_energy": "O 75%", "motion": "shifts H₂O groups"}, {"frequency_cm-1": 179, "symmetry": "Ag", "relative_intensity": null, "raman_active": true, "kinetic_energy": "O 35%, Cd 27%, N 21%"}, {"frequency_cm-1": 180, "symmetry": "B2g", "relative_intensity": null, "raman_active": true, "kinetic_energy": "O 58%, N 23%"}, {"frequency_cm-1": 180, "symmetry": "B1u (∥ c)", "relative_intensity": 1, "raman_active": false, "kinetic_energy": "O 46%, N 19%"}, {"frequency_cm-1": 183, "symmetry": "B1u (∥ c)", "relative_intensity": 3, "raman_active": false, "kinetic_energy": "Cd 36%, O 31%, N 17%"}, {"frequency_cm-1": 187, "symmetry": "Ag", "relative_intensity": null, "raman_active": true, "kinetic_energy": "N 45%, Cd 19%, O 18%", "motion": "shifts NH₄ groups"}, {"frequency_cm-1": 192, "symmetry": "B2g", "relative_intensity": null, "raman_active": true, "kinetic_energy": "N 61%, H 17%, O 15%", "motion": "shifts NH₄ groups"}, {"frequency_cm-1": 215, "symmetry": "B3u (∥ a)", "relative_intensity": 3, "raman_active": false, "kinetic_energy": "N 61%, H 16%", "motion": "shifts NH₄ groups"}, {"frequency_cm-1": 220, "symmetry": "Au", "relative_intensity": null, "raman_active": false, "kinetic_energy": "O 86%", "motion": "shifts H₂O groups"}, {"frequency_cm-1": 220, "symmetry": "B1g", "relative_intensity": null, "raman_active": true, "kinetic_energy": "O 86%", "motion": "shifts H₂O groups"}, {"frequency_cm-1": 225, "symmetry": "B3g", "relative_intensity": null, "raman_active": true, "kinetic_energy": "O 86%", "motion": "shifts H₂O groups"}, {"frequency_cm-1": 225, "symmetry": "B2u (∥ b)", "relative_intensity": 2, "raman_active": false, "kinetic_energy": "O 86%", "motion": "shifts H₂O groups"}, {"frequency_cm-1": 230, "symmetry": "Ag", "relative_intensity": null, "raman_active": true, "kinetic_energy": "O 46%, N 28%"}, {"frequency_cm-1": 235, "symmetry": "B1u (∥ c)", "relative_intensity": 12, "raman_active": false, "kinetic_energy": "O 52%, N 30%"}, {"frequency_cm-1": 235, "symmetry": "Au", "relative_intensity": null, "raman_active": false, "kinetic_energy": "O 79%", "motion": "turns PO₄ groups"}, {"frequency_cm-1": 241, "symmetry": "B1g", "relative_intensity": null, "raman_active": true, "kinetic_energy": "O 78%", "motion": "stretches Cd–O"}, {"frequency_cm-1": 243, "symmetry": "B2g", "relative_intensity": null, "raman_active": true, "kinetic_energy": "O 66%, N 22%"}, {"frequency_cm-1": 246, "symmetry": "Ag", "relative_intensity": null, "raman_active": true, "kinetic_energy": "O 52%, N 19%, P 15%"}, {"frequency_cm-1": 247, "symmetry": "B3u (∥ a)", "relative_intensity": 2, "raman_active": false, "kinetic_energy": "O 64%, N 20%"}, {"frequency_cm-1": 248, "symmetry": "B3u (∥ a)", "relative_intensity": 5, "raman_active": false, "kinetic_energy": "O 45%, Cd 36%", "motion": "stretches Cd–O"}, {"frequency_cm-1": 259, "symmetry": "B2u (∥ b)", "relative_intensity": 0, "raman_active": false, "kinetic_energy": "O 77%", "motion": "stretches Cd–O"}, {"frequency_cm-1": 265, "symmetry": "B3g", "relative_intensity": null, "raman_active": true, "kinetic_energy": "O 78%", "motion": "stretches Cd–O"}, {"frequency_cm-1": 266, "symmetry": "B2g", "relative_intensity": null, "raman_active": true, "kinetic_energy": "O 51%, Cd 27%"}, {"frequency_cm-1": 277, "symmetry": "B1u (∥ c)", "relative_intensity": 0, "raman_active": false, "kinetic_energy": "O 47%, N 28%"}, {"frequency_cm-1": 292, "symmetry": "Ag", "relative_intensity": null, "raman_active": true, "kinetic_energy": "O 82%", "motion": "shifts H₂O groups"}, {"frequency_cm-1": 294, "symmetry": "B3u (∥ a)", "relative_intensity": 1, "raman_active": false, "kinetic_energy": "O 76%", "motion": "shifts H₂O groups"}, {"frequency_cm-1": 297, "symmetry": "B1u (∥ c)", "relative_intensity": 0, "raman_active": false, "kinetic_energy": "O 68%", "motion": "shifts H₂O groups"}, {"frequency_cm-1": 304, "symmetry": "B3g", "relative_intensity": null, "raman_active": true, "kinetic_energy": "H 63%, N 32%", "motion": "turns NH₄ groups"}, {"frequency_cm-1": 304, "symmetry": "B1g", "relative_intensity": null, "raman_active": true, "kinetic_energy": "H 63%, N 32%", "motion": "turns NH₄ groups"}, {"frequency_cm-1": 307, "symmetry": "B2g", "relative_intensity": null, "raman_active": true, "kinetic_energy": "O 60%, Cd 23%", "motion": "stretches Cd–O"}, {"frequency_cm-1": 364, "symmetry": "B2u (∥ b)", "relative_intensity": 0, "raman_active": false, "kinetic_energy": "H 64%, O 20%", "motion": "turns NH₄ groups"}, {"frequency_cm-1": 364, "symmetry": "Au", "relative_intensity": null, "raman_active": false, "kinetic_energy": "H 64%, O 20%", "motion": "turns NH₄ groups"}, {"frequency_cm-1": 392, "symmetry": "B1g", "relative_intensity": null, "raman_active": true, "kinetic_energy": "H 71%, O 28%", "motion": "turns H₂O groups"}, {"frequency_cm-1": 394, "symmetry": "Au", "relative_intensity": null, "raman_active": false, "kinetic_energy": "H 77%, O 21%", "motion": "turns H₂O groups"}, {"frequency_cm-1": 396, "symmetry": "B3g", "relative_intensity": null, "raman_active": true, "kinetic_energy": "H 75%, O 24%", "motion": "turns H₂O groups"}, {"frequency_cm-1": 397, "symmetry": "B2u (∥ b)", "relative_intensity": 4, "raman_active": false, "kinetic_energy": "H 80%, O 19%", "motion": "turns H₂O groups"}, {"frequency_cm-1": 423, "symmetry": "B1g", "relative_intensity": null, "raman_active": true, "kinetic_energy": "O 78%, H 21%", "motion": "bends PO₄ groups"}, {"frequency_cm-1": 423, "symmetry": "B3g", "relative_intensity": null, "raman_active": true, "kinetic_energy": "O 84%", "motion": "bends PO₄ groups"}, {"frequency_cm-1": 424, "symmetry": "Au", "relative_intensity": null, "raman_active": false, "kinetic_energy": "O 79%, H 19%", "motion": "bends PO₄ groups"}, {"frequency_cm-1": 425, "symmetry": "B2u (∥ b)", "relative_intensity": 0, "raman_active": false, "kinetic_energy": "O 84%", "motion": "bends PO₄ groups"}, {"frequency_cm-1": 429, "symmetry": "Ag", "relative_intensity": null, "raman_active": true, "kinetic_energy": "O 66%, H 30%", "motion": "bends PO₄ groups"}, {"frequency_cm-1": 432, "symmetry": "B2g", "relative_intensity": null, "raman_active": true, "kinetic_energy": "O 60%, H 36%", "motion": "bends PO₄ groups"}, {"frequency_cm-1": 445, "symmetry": "B1u (∥ c)", "relative_intensity": 0, "raman_active": false, "kinetic_energy": "O 86%", "motion": "bends PO₄ groups"}, {"frequency_cm-1": 450, "symmetry": "B3u (∥ a)", "relative_intensity": 0, "raman_active": false, "kinetic_energy": "O 79%, H 18%", "motion": "bends PO₄ groups"}, {"frequency_cm-1": 476, "symmetry": "B1u (∥ c)", "relative_intensity": 0, "raman_active": false, "kinetic_energy": "H 88%", "motion": "turns NH₄ groups"}, {"frequency_cm-1": 478, "symmetry": "B3u (∥ a)", "relative_intensity": 0, "raman_active": false, "kinetic_energy": "H 81%, O 19%", "motion": "turns NH₄ groups"}, {"frequency_cm-1": 482, "symmetry": "Ag", "relative_intensity": null, "raman_active": true, "kinetic_energy": "H 62%, O 36%", "motion": "turns NH₄ groups"}, {"frequency_cm-1": 487, "symmetry": "B2g", "relative_intensity": null, "raman_active": true, "kinetic_energy": "H 58%, O 42%", "motion": "turns NH₄ groups"}, {"frequency_cm-1": 496, "symmetry": "B3g", "relative_intensity": null, "raman_active": true, "kinetic_energy": "H 99%", "motion": "turns NH₄ groups"}, {"frequency_cm-1": 496, "symmetry": "B1g", "relative_intensity": null, "raman_active": true, "kinetic_energy": "H 99%", "motion": "turns NH₄ groups"}, {"frequency_cm-1": 540, "symmetry": "B2u (∥ b)", "relative_intensity": 4, "raman_active": false, "kinetic_energy": "O 67%, P 25%", "motion": "bends PO₄ groups"}, {"frequency_cm-1": 541, "symmetry": "Au", "relative_intensity": null, "raman_active": false, "kinetic_energy": "O 68%, P 25%", "motion": "bends PO₄ groups"}, {"frequency_cm-1": 544, "symmetry": "B3g", "relative_intensity": null, "raman_active": true, "kinetic_energy": "O 70%, P 26%", "motion": "bends PO₄ groups"}, {"frequency_cm-1": 544, "symmetry": "Ag", "relative_intensity": null, "raman_active": true, "kinetic_energy": "O 79%, P 19%", "motion": "bends PO₄ groups"}, {"frequency_cm-1": 544, "symmetry": "B1u (∥ c)", "relative_intensity": 0, "raman_active": false, "kinetic_energy": "O 78%, P 20%", "motion": "bends PO₄ groups"}, {"frequency_cm-1": 544, "symmetry": "B1g", "relative_intensity": null, "raman_active": true, "kinetic_energy": "O 71%, P 25%", "motion": "bends PO₄ groups"}, {"frequency_cm-1": 546, "symmetry": "B3u (∥ a)", "relative_intensity": 4, "raman_active": false, "kinetic_energy": "O 74%, P 24%", "motion": "bends PO₄ groups"}, {"frequency_cm-1": 556, "symmetry": "B2g", "relative_intensity": null, "raman_active": true, "kinetic_energy": "O 81%, P 17%", "motion": "bends PO₄ groups"}, {"frequency_cm-1": 560, "symmetry": "Au", "relative_intensity": null, "raman_active": false, "kinetic_energy": "H 94%", "motion": "turns NH₄ groups"}, {"frequency_cm-1": 560, "symmetry": "B2u (∥ b)", "relative_intensity": 0, "raman_active": false, "kinetic_energy": "H 93%", "motion": "turns NH₄ groups"}, {"frequency_cm-1": 604, "symmetry": "B1u (∥ c)", "relative_intensity": 11, "raman_active": false, "kinetic_energy": "O 73%, P 25%", "motion": "bends PO₄ groups"}, {"frequency_cm-1": 610, "symmetry": "Ag", "relative_intensity": null, "raman_active": true, "kinetic_energy": "O 70%, P 23%", "motion": "bends PO₄ groups"}, {"frequency_cm-1": 612, "symmetry": "B3u (∥ a)", "relative_intensity": 0, "raman_active": false, "kinetic_energy": "O 72%, P 25%", "motion": "bends PO₄ groups"}, {"frequency_cm-1": 618, "symmetry": "B2g", "relative_intensity": null, "raman_active": true, "kinetic_energy": "O 71%, P 24%", "motion": "bends PO₄ groups"}, {"frequency_cm-1": 830, "symmetry": "B3u (∥ a)", "relative_intensity": 10, "raman_active": false, "kinetic_energy": "H 93%", "motion": "turns H₂O groups"}, {"frequency_cm-1": 830, "symmetry": "Au", "relative_intensity": null, "raman_active": false, "kinetic_energy": "H 96%", "motion": "turns H₂O groups"}, {"frequency_cm-1": 831, "symmetry": "B1g", "relative_intensity": null, "raman_active": true, "kinetic_energy": "H 96%", "motion": "turns H₂O groups"}, {"frequency_cm-1": 832, "symmetry": "B2u (∥ b)", "relative_intensity": 0, "raman_active": false, "kinetic_energy": "H 99%", "motion": "turns H₂O groups"}, {"frequency_cm-1": 832, "symmetry": "B3g", "relative_intensity": null, "raman_active": true, "kinetic_energy": "H 99%", "motion": "turns H₂O groups"}, {"frequency_cm-1": 835, "symmetry": "Ag", "relative_intensity": null, "raman_active": true, "kinetic_energy": "H 89%", "motion": "turns H₂O groups"}, {"frequency_cm-1": 838, "symmetry": "B1u (∥ c)", "relative_intensity": 0, "raman_active": false, "kinetic_energy": "H 89%", "motion": "turns H₂O groups"}, {"frequency_cm-1": 843, "symmetry": "B2g", "relative_intensity": null, "raman_active": true, "kinetic_energy": "H 88%", "motion": "turns H₂O groups"}, {"frequency_cm-1": 920, "symmetry": "B2u (∥ b)", "relative_intensity": 43, "raman_active": false, "kinetic_energy": "O 58%, P 42%", "motion": "stretches P–O antisymmetrically"}, {"frequency_cm-1": 920, "symmetry": "B3g", "relative_intensity": null, "raman_active": true, "kinetic_energy": "O 58%, P 42%", "motion": "stretches P–O antisymmetrically"}, {"frequency_cm-1": 928, "symmetry": "B3u (∥ a)", "relative_intensity": 4, "raman_active": false, "kinetic_energy": "O 94%", "motion": "stretches P–O"}, {"frequency_cm-1": 928, "symmetry": "Ag", "relative_intensity": null, "raman_active": true, "kinetic_energy": "O 94%", "motion": "stretches P–O"}, {"frequency_cm-1": 928, "symmetry": "B1u (∥ c)", "relative_intensity": 4, "raman_active": false, "kinetic_energy": "O 93%", "motion": "stretches P–O"}, {"frequency_cm-1": 932, "symmetry": "B2g", "relative_intensity": null, "raman_active": true, "kinetic_energy": "O 94%", "motion": "stretches P–O symmetrically"}, {"frequency_cm-1": 944, "symmetry": "Au", "relative_intensity": null, "raman_active": false, "kinetic_energy": "O 56%, P 41%", "motion": "stretches P–O antisymmetrically"}, {"frequency_cm-1": 945, "symmetry": "B1g", "relative_intensity": null, "raman_active": true, "kinetic_energy": "O 56%, P 41%", "motion": "stretches P–O antisymmetrically"}, {"frequency_cm-1": 1007, "symmetry": "B3u (∥ a)", "relative_intensity": 32, "raman_active": false, "kinetic_energy": "O 59%, P 39%", "motion": "stretches P–O antisymmetrically"}, {"frequency_cm-1": 1040, "symmetry": "Ag", "relative_intensity": null, "raman_active": true, "kinetic_energy": "O 61%, P 37%", "motion": "stretches P–O antisymmetrically"}, {"frequency_cm-1": 1041, "symmetry": "B1u (∥ c)", "relative_intensity": 24, "raman_active": false, "kinetic_energy": "O 61%, P 36%", "motion": "stretches P–O antisymmetrically"}, {"frequency_cm-1": 1055, "symmetry": "B2g", "relative_intensity": null, "raman_active": true, "kinetic_energy": "O 59%, P 39%", "motion": "stretches P–O antisymmetrically"}, {"frequency_cm-1": 1088, "symmetry": "B3u (∥ a)", "relative_intensity": 5, "raman_active": false, "kinetic_energy": "O 60%, P 39%", "motion": "stretches P–O antisymmetrically"}, {"frequency_cm-1": 1106, "symmetry": "B1u (∥ c)", "relative_intensity": 12, "raman_active": false, "kinetic_energy": "O 54%, P 40%", "motion": "stretches P–O antisymmetrically"}, {"frequency_cm-1": 1107, "symmetry": "Ag", "relative_intensity": null, "raman_active": true, "kinetic_energy": "O 55%, P 41%", "motion": "stretches P–O antisymmetrically"}, {"frequency_cm-1": 1111, "symmetry": "B2g", "relative_intensity": null, "raman_active": true, "kinetic_energy": "O 56%, P 41%", "motion": "stretches P–O antisymmetrically"}, {"frequency_cm-1": 1406, "symmetry": "B2g", "relative_intensity": null, "raman_active": true, "kinetic_energy": "H 89%", "motion": "bends NH₄ groups"}, {"frequency_cm-1": 1406, "symmetry": "Ag", "relative_intensity": null, "raman_active": true, "kinetic_energy": "H 89%", "motion": "bends NH₄ groups"}, {"frequency_cm-1": 1460, "symmetry": "B3u (∥ a)", "relative_intensity": 6, "raman_active": false, "kinetic_energy": "H 86%", "motion": "bends NH₄ groups"}, {"frequency_cm-1": 1468, "symmetry": "B1u (∥ c)", "relative_intensity": 3, "raman_active": false, "kinetic_energy": "H 85%", "motion": "bends NH₄ groups"}, {"frequency_cm-1": 1474, "symmetry": "B3u (∥ a)", "relative_intensity": 0, "raman_active": false, "kinetic_energy": "H 87%", "motion": "bends NH₄ groups"}, {"frequency_cm-1": 1475, "symmetry": "Ag", "relative_intensity": null, "raman_active": true, "kinetic_energy": "H 88%", "motion": "bends NH₄ groups"}, {"frequency_cm-1": 1475, "symmetry": "B2g", "relative_intensity": null, "raman_active": true, "kinetic_energy": "H 88%", "motion": "bends NH₄ groups"}, {"frequency_cm-1": 1476, "symmetry": "B1u (∥ c)", "relative_intensity": 4, "raman_active": false, "kinetic_energy": "H 86%", "motion": "bends NH₄ groups"}, {"frequency_cm-1": 1517, "symmetry": "B2u (∥ b)", "relative_intensity": 7, "raman_active": false, "kinetic_energy": "H 87%", "motion": "bends NH₄ groups"}, {"frequency_cm-1": 1517, "symmetry": "Au", "relative_intensity": null, "raman_active": false, "kinetic_energy": "H 87%", "motion": "bends NH₄ groups"}, {"frequency_cm-1": 1550, "symmetry": "B3g", "relative_intensity": null, "raman_active": true, "kinetic_energy": "H 88%", "motion": "bends NH₄ groups"}, {"frequency_cm-1": 1550, "symmetry": "B1g", "relative_intensity": null, "raman_active": true, "kinetic_energy": "H 88%", "motion": "bends NH₄ groups"}, {"frequency_cm-1": 1603, "symmetry": "B1u (∥ c)", "relative_intensity": 11, "raman_active": false, "kinetic_energy": "H 92%", "motion": "bends H₂O groups"}, {"frequency_cm-1": 1606, "symmetry": "B3u (∥ a)", "relative_intensity": 0, "raman_active": false, "kinetic_energy": "H 92%", "motion": "bends H₂O groups"}, {"frequency_cm-1": 1607, "symmetry": "Ag", "relative_intensity": null, "raman_active": true, "kinetic_energy": "H 92%", "motion": "bends H₂O groups"}, {"frequency_cm-1": 1611, "symmetry": "B2g", "relative_intensity": null, "raman_active": true, "kinetic_energy": "H 91%", "motion": "bends H₂O groups"}, {"frequency_cm-1": 1691, "symmetry": "B1u (∥ c)", "relative_intensity": 0, "raman_active": false, "kinetic_energy": "H 99%", "motion": "bends NH₄ groups"}, {"frequency_cm-1": 1692, "symmetry": "B3u (∥ a)", "relative_intensity": 0, "raman_active": false, "kinetic_energy": "H 99%", "motion": "bends NH₄ groups"}, {"frequency_cm-1": 1719, "symmetry": "Ag", "relative_intensity": null, "raman_active": true, "kinetic_energy": "H 99%", "motion": "bends NH₄ groups"}, {"frequency_cm-1": 1719, "symmetry": "B2g", "relative_intensity": null, "raman_active": true, "kinetic_energy": "H 99%", "motion": "bends NH₄ groups"}, {"frequency_cm-1": 1734, "symmetry": "Au", "relative_intensity": null, "raman_active": false, "kinetic_energy": "H 100%", "motion": "bends NH₄ groups"}, {"frequency_cm-1": 1734, "symmetry": "B2u (∥ b)", "relative_intensity": 0, "raman_active": false, "kinetic_energy": "H 100%", "motion": "bends NH₄ groups"}, {"frequency_cm-1": 1804, "symmetry": "B3g", "relative_intensity": null, "raman_active": true, "kinetic_energy": "H 100%", "motion": "bends NH₄ groups"}, {"frequency_cm-1": 1804, "symmetry": "B1g", "relative_intensity": null, "raman_active": true, "kinetic_energy": "H 100%", "motion": "bends NH₄ groups"}, {"frequency_cm-1": 2939, "symmetry": "Ag", "relative_intensity": null, "raman_active": true, "kinetic_energy": "H 90%", "motion": "stretches N–H antisymmetrically"}, {"frequency_cm-1": 2939, "symmetry": "B2g", "relative_intensity": null, "raman_active": true, "kinetic_energy": "H 90%", "motion": "stretches N–H antisymmetrically"}, {"frequency_cm-1": 2941, "symmetry": "B3u (∥ a)", "relative_intensity": 0, "raman_active": false, "kinetic_energy": "H 90%", "motion": "stretches N–H antisymmetrically"}, {"frequency_cm-1": 2941, "symmetry": "B1u (∥ c)", "relative_intensity": 100, "raman_active": false, "kinetic_energy": "H 90%", "motion": "stretches N–H antisymmetrically"}, {"frequency_cm-1": 3006, "symmetry": "B2g", "relative_intensity": null, "raman_active": true, "kinetic_energy": "H 95%", "motion": "stretches N–H"}, {"frequency_cm-1": 3007, "symmetry": "Ag", "relative_intensity": null, "raman_active": true, "kinetic_energy": "H 95%", "motion": "stretches N–H"}, {"frequency_cm-1": 3038, "symmetry": "B3u (∥ a)", "relative_intensity": 46, "raman_active": false, "kinetic_energy": "H 97%", "motion": "stretches N–H"}, {"frequency_cm-1": 3064, "symmetry": "B1u (∥ c)", "relative_intensity": 0, "raman_active": false, "kinetic_energy": "H 98%", "motion": "stretches N–H"}, {"frequency_cm-1": 3322, "symmetry": "Ag", "relative_intensity": null, "raman_active": true, "kinetic_energy": "H 96%", "motion": "stretches N–H"}, {"frequency_cm-1": 3322, "symmetry": "B2g", "relative_intensity": null, "raman_active": true, "kinetic_energy": "H 96%", "motion": "stretches N–H"}, {"frequency_cm-1": 3344, "symmetry": "B3u (∥ a)", "relative_intensity": 26, "raman_active": false, "kinetic_energy": "H 95%", "motion": "stretches N–H"}, {"frequency_cm-1": 3359, "symmetry": "B1u (∥ c)", "relative_intensity": 0, "raman_active": false, "kinetic_energy": "H 94%", "motion": "stretches N–H"}, {"frequency_cm-1": 3360, "symmetry": "B3g", "relative_intensity": null, "raman_active": true, "kinetic_energy": "H 91%", "motion": "stretches N–H antisymmetrically"}, {"frequency_cm-1": 3360, "symmetry": "B1g", "relative_intensity": null, "raman_active": true, "kinetic_energy": "H 91%", "motion": "stretches N–H antisymmetrically"}, {"frequency_cm-1": 3360, "symmetry": "B2u (∥ b)", "relative_intensity": 40, "raman_active": false, "kinetic_energy": "H 91%", "motion": "stretches N–H antisymmetrically"}, {"frequency_cm-1": 3360, "symmetry": "Au", "relative_intensity": null, "raman_active": false, "kinetic_energy": "H 91%", "motion": "stretches N–H antisymmetrically"}, {"frequency_cm-1": 3478, "symmetry": "Ag", "relative_intensity": null, "raman_active": true, "kinetic_energy": "H 96%", "motion": "stretches O–H symmetrically"}, {"frequency_cm-1": 3480, "symmetry": "B1u (∥ c)", "relative_intensity": 33, "raman_active": false, "kinetic_energy": "H 96%", "motion": "stretches O–H symmetrically"}, {"frequency_cm-1": 3483, "symmetry": "B2g", "relative_intensity": null, "raman_active": true, "kinetic_energy": "H 96%", "motion": "stretches O–H symmetrically"}, {"frequency_cm-1": 3483, "symmetry": "B3u (∥ a)", "relative_intensity": 2, "raman_active": false, "kinetic_energy": "H 96%", "motion": "stretches O–H symmetrically"}, {"frequency_cm-1": 3507, "symmetry": "B3g", "relative_intensity": null, "raman_active": true, "kinetic_energy": "H 92%", "motion": "stretches O–H antisymmetrically"}, {"frequency_cm-1": 3507, "symmetry": "B2u (∥ b)", "relative_intensity": 47, "raman_active": false, "kinetic_energy": "H 92%", "motion": "stretches O–H antisymmetrically"}, {"frequency_cm-1": 3508, "symmetry": "B1g", "relative_intensity": null, "raman_active": true, "kinetic_energy": "H 92%", "motion": "stretches O–H antisymmetrically"}, {"frequency_cm-1": 3508, "symmetry": "Au", "relative_intensity": null, "raman_active": false, "kinetic_energy": "H 92%", "motion": "stretches O–H antisymmetrically"}]}}, "ground_state": {"method": "r²SCAN+rVV10", "program": "dft", "energy_above_hull_meV_per_atom": 0, "magnetic_order": "none"}, "notes_on_the_results": {"notes": ["No line or strength counts as a value, since the structure is unstable.", "The Born charges, as means over directions and each element's atoms, are −0.81 for N, 0.55 for H, 2.29 for Cd, 3.37 for P and −1.63 for O. A line's dipole needn't follow from the mean Born charges, since their principal values run from 0.21 to 1.41 for H and from −2.60 to −0.88 for O.", "An imaginary frequency means that in r²SCAN+rVV10 the crystal would distort along that vibration. Moving the atoms along the vibration at 137i cm⁻¹ would lower the space group to Pna2_1."]}, "run_times": {"this_property": ["r²SCAN+rVV10 finite-difference Γ-point phonons with their ground state (56 atoms, 18 k-points): 8.7 min on 16 vCPUs (Intel Xeon).", "r²SCAN DFPT permittivity and Born charges with their ground state (56 atoms, 18 k-points, further k-points of its own for the field's response): 62 s on 16 vCPUs (Intel Xeon).", "Together these used 2.6 vCPU-hours."]}}